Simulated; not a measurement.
{"formula": "Hf2SnF11", "space_group": "Ibam", "property": "relaxed structure and formation energy", "method": {"name": "r²SCAN", "program": "dft", "known_error": "On oxides and halides in our tests, it missed measured formation enthalpies by 0.07 eV per atom and volumes by 1% on average. Its competing phases and elements may have used any of our builds. Put on one zero, their energies agreed within 0.13 meV per atom in nine of ten, but about one magnetic run in fifty ended in another state."}, "notes": ["A learned potential took the relaxation's first steps, and DFT finished it. No distortion of lower symmetry was looked for, except any that an order of spins or orbitals brings, so the crystal may be unstable against one.", "The values with spin–orbit coupling rest on a further run, with no atom moved and the spins started along c. All the others leave it out.", "The hull is built from a list of measured and predicted phases of these elements, in the same method. Most of those were relaxed by a learned potential and then loosely by DFT, which in a few left the potential's cell as it was.", "In our tests the cohesive energies of 22 transition metals missed by 0.4 eV per atom on average, and a compound carries its elements' errors in proportion.", "A label such as F1 counts that element's sites, in the structure's order.", "The formation energy is relative to hcp Hf, grey Sn and F₂ molecules.", "Our list of phases has no other structure of this formula, so none was compared.", "Its gap is called direct or indirect in the zone of the magnetic cell, which is twice as large as the crystal's primitive cell and folds its bands.", "r²SCAN can choose the wrong magnetic order, or give one to a crystal that really has none."], "caution": "Some of these results are doubtful; see the notes after them.", "structure": {"cell": {"a": 7.694, "b": 9.847, "c": 10.485}, "sites": [["Hf", "8j", 0.1373, 0.3186, 0], ["Sn", "4a", 0, 0, 0.25], ["F", "4d", 0.5, 0, 0], ["F", "8j", 0.1278, 0.7187, 0], ["F", "16k", 0.103, 0.1822, 0.1425], ["F", "16k", 0.2296, 0.0732, 0.3662]], "relaxed_in": "r²SCAN", "before_relaxation": {"source": "a calculated one from the Alexandria database", "space_group": "Ibam", "cell": {"a": 7.741, "b": 9.907, "c": 10.651}, "sites": [["Hf", "8j", 0.1371, 0.3185, 0], ["Sn", "4a", 0, 0, 0.25], ["F", "4d", 0.5, 0, 0], ["F", "8j", 0.1282, 0.7191, 0], ["F", "16k", 0.102, 0.1817, 0.1406], ["F", "16k", 0.2337, 0.0747, 0.3659]]}}, "values": {"formation_energy_eV_per_atom": -3.544, "energy_above_hull_meV_per_atom": 112, "cohesive_energy_eV_per_atom": 5.38, "band_gap_eV": 0.72, "gap_is_direct": false, "least_direct_gap_eV": 0.76, "density_g_per_cm3": 5.73, "volume_Å3_per_atom": 14.18, "magnetic_order": "antiferromagnetic", "kind_of_order_is_decided_in_this_method": true, "net_moment_μB_per_formula_unit": 0.0, "formation_energy_with_spin_orbit_eV_per_atom": -3.538, "band_gap_with_spin_orbit_eV": 0.72, "dimensions_of_bonding": 3, "is_polar": false, "nearest_neighbours_Å": {"Hf–F": 2.03, "Sn–F": 2.26}, "neighbours": {"Hf": "7 F at 2.03 to 2.08 Å", "Sn": "8 F at 2.26 Å [SnF₈ square antiprism]", "F1": "2 Hf at 2.08 Å (180° apart)", "F2": "2 Hf at 2.06 and 2.07 Å (162° apart)", "F3": "1 Hf at 2.03 Å and 1 Sn at 2.26 Å (Hf–F–Sn 160°)", "F4": "1 Hf at 2.04 Å and 1 Sn at 2.26 Å (Hf–F–Sn 158°)"}, "lowest_mixture_of_other_formulas": [{"formula": "HfF4", "space_group": "P4_2/m", "share_of_atoms": 0.714, "formation_energy_eV_per_atom": -4.076, "structure_is_by_analogy": true}, {"formula": "SnF3", "space_group": "C2/c", "share_of_atoms": 0.286, "formation_energy_eV_per_atom": -2.605, "structure_is_by_analogy": true}], "energy_above_that_mixture_meV_per_atom": 112}, "notes_on_the_results": {"notes": ["Through its 7 F, Hf shares corners with 3 Hf and 4 Sn. Through its 8 F, Sn shares corners with 8 Hf.", "The HfF₄ in the mixture lies 6 meV per atom below a measured form, which is in space group C2/c (COD 1539700).", "Where a spin is spread over several atoms, as here, the gap in r²SCAN was typically about half of HSE06's in our tests.", "By the formula's charges, its Sn has a partly filled s shell, so in the real crystal those ions may split into two valences, and have no moments. In our tests the lowest forms of BaBiO₃, SrBiO₃ and BiO₂ had two Bi sites and no moments."]}, "run_times": {"relaxation_and_ground_state": ["The learned potential PET-MAD, first guess at the structure, which DFT may not use (28 atoms): 15 s on 4 vCPUs (AMD EPYC).", "r²SCAN single point (28 atoms, 3×3×3 k-mesh, spin-polarised): 19 s on 4 vCPUs (AMD EPYC).", "r²SCAN single point, 12 runs: from 10 s (28 atoms, 96 k-points, light settings) to 58 s (56 atoms, 128 k-points, spin-polarised) on 16 vCPUs, summing to 5.7 min.", "r²SCAN relaxation (28 atoms, 96 k-points, spin-polarised, 6 steps): 29 s on 16 vCPUs (AMD EPYC).", "r²SCAN single point with band energies, 3 runs (56 atoms, spin-polarised): from 26 s (16 k-points, bands at 11 k-points) to 1.9 min (128 k-points, bands at 55 k-points) on 16 vCPUs (AMD EPYC), summing to 3.5 min.", "r²SCAN+SOC single point with band energies (56 atoms, 16 k-points, bands at 11 k-points): 2.0 min on 16 vCPUs (AMD EPYC).", "Together these used 3.1 vCPU-hours."]}}